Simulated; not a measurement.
{"formula": "MgGeWO6", "space_group": "P-31c", "property": "Bader charges", "method": {"name": "r²SCAN, with Bader's analysis of the density", "program": "our DFT code", "known_error": "In our tests on over 100 crystals, our DFT code's and VASP's mean charges of an element differed by 0.01 e in the median, and by about 0.3 e at most, in perchlorates, where our DFT code's match a calculation with all the electrons."}, "notes": ["A Bader charge is not an oxidation state: in a salt it's usually smaller, and in an alloy it also counts how the atoms share the space.", "Our own script averages the atoms' charges, and gives any maximum of the density on a bond between two like atoms of a non-metal or metalloid to those atoms.", "The values leave out spin–orbit coupling.", "The remaining notes are on the crystal's structure and ground state.", "The gap in r²SCAN is typically 20 to 30% too narrow, by our tests."], "structure": {"cell": {"a": 4.969, "c": 9.044}, "sites": [["Mg", "2b", 0, 0, 0], ["Ge", "2c", "1/3", "2/3", 0.25], ["W", "2d", "2/3", "1/3", 0.25], ["O", "12i", 0.0044, 0.3596, 0.1355]], "relaxed_in": "r²SCAN", "starting_structure": "a calculated one from the Alexandria database"}, "values": {"mean_charges_e": {"Mg": 1.79, "Ge": 2.55, "W": 3.16, "O": -1.25}, "mean_basin_volumes_Å3": {"Mg": 5.1, "Ge": 5.9, "W": 8.5, "O": 12.9}}, "ground_state": {"method": "r²SCAN", "program": "our DFT code", "energy_above_hull_meV_per_atom": 127, "magnetic_order": "none"}, "run_times": {"this_property": ["Our DFT code, r²SCAN single point with Bader charges (18 atoms, 256 k-points): 23 s on 4 vCPUs (AMD EPYC)."]}}